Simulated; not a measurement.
{"film": "Ru", "face": "Ru(0001)", "precursor": "Ru(CH2CHCHCH2)(CO)3", "co_reactants": ["O2", "H2"], "about": "A calculated cycle of thermal atomic layer deposition (ALD), in growth on one face of the film itself, so it says nothing of nucleation on another material. Its values are calculated, and use a measurement only where they say so. The precursor and the process may never have been tried, and volatility wasn't calculated. * marks an adsorbed species, (g) a gas and (s) a solid. Formulas show which atoms are joined, and no multiple bonds.", "caveat": "In rev-vdW-DF2's tests of this slab with Cl, CO and an adatom, a finer k-mesh than the energies' moved an energy of adsorption by up to 0.01 eV (0.5%), a wider cell (where the site was the same) by 0.01 eV (0.6%), and more held layers by 0.07 eV (3.3%), where the percentages are of those energies' mean size.", "series": ["Thermal ALD on Ru(0001) with O2 and then H2, in which the metal's precursor changes", "Thermal ALD on Ru(0001) from Ru(CH2CHCHCH2)(CO)3, in which the co-reactant changes", "Thermal ALD from Ru(CH2CHCHCH2)(CO)3 and O2 and then H2, in which the film or its face changes"], "conditions": "Ru(CH2CHCHCH2)(CO)3 at 10 Pa for 2 s, then O2 at 100 Pa for 10 s, then H2 at 100 Pa for 10 s, each followed by 5 s in vacuum.", "method": {"slab": "The slab was cut from the crystal at rev-vdW-DF2's lattice (a = 2.711, c = 4.276 Å), and is 6.4 Å thick, with its lowest 50% of atoms held.", "dft": "Plane-wave PAW DFT in our DFT code. Each adsorbed fragment and each step was calculated alone on a slab about 11 to 14 Å wide. Learned potentials proposed poses and paths, and rev-vdW-DF2 gave the structures and the adsorbates' harmonic vibrations. r²SCAN+rVV10, optB88-vdW and RPBE are single points on those. optB88-vdW is close kin to rev-vdW-DF2, so their agreement shows little. RPBE has no dispersion, and can leave a molecule unbound on those structures, which acts as a false barrier to its landing, so its kinetics means little for bulky precursors.", "network": "The steps were listed by rule: the loss of each ligand, the scissions of small fragments, chosen transfers of H and of ligands, and the ways to volatile products. A step outside that list may be faster. A metal complex or silane that any of our cycles doses is taken only in the pose in which it lands, even where a step makes it on the face. Some have a form that is lower by 0.2 to about 2 eV, so such a step can be far too slow. A larger ligand breaks down only by the one or two routes that a rough search with the learned potential PET-MAD found easiest, and takes H in one order. That choice matters: for one Ru precursor, adding other cycles' carbon fragments cut the growth 7 to 600 times, and the precursor's own deposition thousands of times.", "rates": "Harmonic transition-state theory, on the adsorbates' own modes less a saddle's lowest, with those under 50 cm⁻¹ raised to that, and ideal gases with their full entropy. There's no tunnelling, and equivalent paths count once. Diffusion and a molecule's landing in its adsorbed state are assumed to have no barrier. An atom joins or leaves a solid, with no barrier, as a bare adatom. On a flat face a lone one usually lies well above the solid, so the last ligand may leave more easily at a real step or island. A metal atom can also do so with one of the face's O, as at a kink, and in a further run with one halogen. Either can give etching, which may or may not be real. Where DFT's layers of a compound film's own elements, or of Al or Zn, gather into islands, atoms also pass straight between those and the solids, which can speed etching as well as growth, though a step's values are a lone adatom's. Other atoms first have to leave theirs.", "simulation": "Our own mean-field rate equations, with 15 sites a nm² and nothing fitted to measurements, ran from the clean face for up to 100 cycles. Residues can go on building up for thousands, so even a growth that isn't marked as still changing may later fall, or stop. By-products never return, one with a metal, Si or B but no C or H leaves no faster than its vapour pressure in that functional allows (where it isn't also a reactant, and the calculated solids and 100 Pa of O2 can make it up; RPBE's is often many powers of ten above the others', and can give false etching), and the face keeps its structure. In a cycle, residues stay on top and block the face, and a solid that their chemical potentials favour is only noted. The precursor was also run by itself, on the steps that all its cycles on this face share, and once more with its metal's carbides, nitrides, oxides and phosphides free to grow and one atomic layer of the film within reach. Any carbon of its own can also become graphite, with no barrier, in a third such run, and in no other. In those three its own O, and its N except on a nitride, are crowded as its other fragments are. No other solid has a surface of its own, so the model can miss the growth of an oxide that ends a real window. The cycles ended sooner only where they repeated exactly, or were very slow to integrate. Any others are marked as still changing if their deposit varied by over 5% plus 0.005 atoms a nm² in the last 30, unless they swing. A swing's mean can depend on the time steps. Bare foreign adatoms that are under 1e-20 a site name no solid, unless the face also holds islands of them, or bare carbon chains.", "crowding": "A fragment's binding weakens as in DFT's layers of it, or of one with the same two or more atoms other than H, and steeply beyond the densest, which a small cell can make too sharp for a large ligand. Any other, and NH3, is raised by the layer's spreading pressure times its van der Waals footprint, and if it's volatile by at most its binding. Any attraction in DFT's layers is left out, unless single atoms gather into islands. A gas with a calculated vapour pressure counts as volatile above 1e-4 Pa, a sharp switch that can itself start or stop the growth. Only this cycle's own layers lend their curves, so another cycle on this face may crowd the same fragment differently. A molecule that may lie on top of the layer takes almost no room, so one that evaporates slowly can pile up past a layer. A metal complex's saddle is raised as its reactants are, and any other by the mean of its two sides. There are no hydrogen bonds between unlike species, so NH3 and H2O are hindered too much. In 5678 of our rev-vdW-DF2 calculations of a fragment or a saddle in a layer of another, made after this rule was chosen, the mean rise was 0.52 eV, and 0.80 eV by this rule, whose mean error was 0.50 eV (77% of the rises' mean size). 40% of those layers were of O, CO, Cl or F, and 75% on pure metals. A full layer can jam, since a step's products need their whole size in it, which can give a false lack of growth. Growth can be very sensitive to those sizes: making one residue 7% smaller cut one cycle's a hundredfold, and giving fragments that differ only in H their own sizes, in place of one, moved some onsets by over 200 K, in several functionals alike. The model also assumes that H crowds only H, that bare metal atoms crowd only each other, that a co-reactant's own O, N, halogen, Si, B, Al or Zn species crowd only each other (but for O beside a halide or oxide precursor), and that all the rest crowd each other. In DFT's layers those groups do crowd each other. The assumption stands in for a real layer's defects and for reactions on top of it, so the groups' amounts can add up to more than a real face holds. One further run has a single group. Where a layer was calculated in two cells, and its lone fragment binds more strongly in the wider one than in the narrower, that gain is left out, as is any smaller repulsion."}, "checks_against_measurements": ["This model missed our pass mark against published processes (70% of each outcome right, and temperatures within 50 K, better than guessing their median and 75% in order). So did an earlier version, whose cases guided its changes. It ran at its own doses, on flat faces, and is fitted to no case, but wasn't built blind to any. Growth counted, self-limited or not, at any temperature that the paper tried, unless one foreign solid stayed favoured. The figures are rev-vdW-DF2's. Its new cases are too few for a pass. Of 6 processes that grew the metal, it grew it in 3, but all of those are just old cases with one more dose. In 6 that grew an oxide or a nitride, it grew no metal, but nothing else either. For 7 precursors, its temperatures of decomposition were a mean 219 K from the published ones (42% of the absolute temperature; +162 K with its sign), or 120 K (23%; +40 K) if their carbon can become graphite, against 85 K for guessing their median. Many of the published ones are only upper bounds, and one is disputed. On the old cases, which are no test of the changes, it grew the metal in 19 of the 24 that did (RPBE in 4, and rev-vdW-DF2 in 2 if every adsorbate crowds every other), and wrongly in 3 of the 11 that didn't. It was off by 78 K (16%; +58 K) in 18 lowest reported temperatures of growth, against 47 K for guessing, and by 267 K (50%; +255 K) in 8 of decomposition, or 126 K (24%; +37 K) with graphite, against 86 K. Temperatures outside 50 to 650 °C count as those ends, and without graphite 9 of the 15 precursors didn't decompose below 650 °C. Most of the processes that grew the metal burn the ligands of Ru, Rh or Ir, and none confirms the model's growth from a chloride, or of a silicide or an aluminide.", "Against the tabulated enthalpies of 26 whole reactions of 12 precursors (halides, carbonyls and RuO₄), for each molecule of precursor, the mean absolute error was 1.57 eV (47% of the mean size) in rev-vdW-DF2, 1.59 (47%) in r²SCAN+rVV10, 1.94 (57%) in optB88-vdW and 1.76 (52%) in RPBE. Every one was too far uphill in every method, so the methods' spread doesn't show this error. VASP repeated three of them in all but RPBE, and was a further 0.05 to 0.36 eV uphill (2% to 13% of the error). In rev-vdW-DF2, 93 differences between them of over 0.3 eV (5.1 on average) were 15% off, and 95% had the right sign. So rev-vdW-DF2 missed our pass mark (0.5 eV and 15%). For 3 that burn two precursors' ligands, the mean absolute error was 5.53 eV (8.9% of the mean size) in rev-vdW-DF2, 4.46 (7.1%) in r²SCAN+rVV10, 5.67 (9.1%) in optB88-vdW and 4.88 (7.8%) in RPBE. So rev-vdW-DF2 missed our pass mark (the same).", "Against 15 barriers of small molecules on Ru, Rh, Ir and NiAl, derived from measurements (three are those of functionals that match molecular beams, one of them RPBE), the mean absolute error was 0.41 eV (46% of the mean size) in rev-vdW-DF2, 0.50 (55%) in r²SCAN+rVV10, 0.35 (39%) in optB88-vdW and 0.16 (18%) in RPBE. On average rev-vdW-DF2 put the 7 from the gas 0.56 eV (77%) too low, the 5 splittings on the surface 0.29 eV (31%) too low and the 3 recombinations 0.28 eV (22%) too high. In rev-vdW-DF2, 29 differences between them of over 0.2 eV (0.87 on average) were 58% off, and 86% had the right sign. So rev-vdW-DF2 missed our pass mark (0.2 eV and 25%, with differences under 50% off and 85% right in sign). RPBE met it. Trends between faces are barely tested. No measured case had a halogen, a precursor or a large ligand, or was on Mo or a silicide.", "Against 9 binding energies of H, O and small molecules on Ru, Rh and Ir, derived from measurements, the mean absolute error was 0.33 eV (29% of the mean size) in rev-vdW-DF2, 0.49 (43%) in r²SCAN+rVV10, 0.33 (29%) in optB88-vdW and 0.29 (25%) in RPBE. In rev-vdW-DF2, all of them were too strong. RPBE's error is mostly that of NH₃ and two alkanes, which it binds too weakly or not at all. In rev-vdW-DF2, 7 differences between them of over 0.2 eV (0.61 on average) were 25% off, and 100% had the right sign. So rev-vdW-DF2 missed our pass mark (0.2 eV and 25%, with differences under 50% off and 85% right in sign). Trends between faces are barely tested. No measured case had a halogen, a precursor or a large ligand, or was on Mo or a compound."], "this_network": {"fragments": 73, "steps": {"with a saddle": 130, "with no saddle on their lowest proposed path": 3, "with an estimated top": 1}, "layers": 11}, "how_steps_are_given": "Each functional's list is the reaction energy and the barrier (electronic, in eV), and log10 of the rate constant per second at 200, 300 and 400 °C. All are for the bare face, and count from reactants that lie apart, so crowding changes them. A rate is the constant times each reactant's coverage, and a landing's is for one site at its dose's pressure. The bonds and the prefactor are rev-vdW-DF2's, and the prefactor goes with the electronic barrier at 300 °C. The lists of fastest steps rank only scissions, chosen transfers and desorption, and not additions or most other reverse steps, which may be faster.", "cycle": {"simulation": "rev-vdW-DF2's at 250 °C", "outcome": "self-limited growth", "its last cycle's balance for each Ru atom, to two figures, without traces but with side reactions, which an endless supply of gas can make huge": "Ru(CH2CHCHCH2)(CO)3(g) + 5.5 O2(g) → Ru(s) + 4 CO2(g) + 3 CO(g) + 3 H2O(g)", "route": "One closed route along that cycle's net flows, for one unit of Ru. Others run beside it, so its net reaction needn't be the balance. On balance this route takes up no H2.", "net": {"reaction": "Ru(CH2CHCHCH2)(CO)3(g) + 11/2 O2(g) → Ru(s) + 4 CO2(g) + 3 CO(g) + 3 H2O(g)", "electronic energy, and free energy at 200, 300 and 400 °C with each gas at 1 bar, in eV": {"rev-vdW-DF2": [-20.74, -22.99, -23.45, -23.91], "r²SCAN+rVV10": [-20.35, -22.59, -23.05, -23.52], "optB88-vdW": [-20.77, -23.01, -23.48, -23.94], "RPBE": [-20.52, -22.76, -23.23, -23.69]}, "agreement": "The functionals agree on the sign at 300 °C, where they differ by up to 0.43 eV, or 2% of its mean size.", "by_other_methods": {"about": "Enthalpy at 298 K, partly from measurement. The gases and the solid's free atoms are in each method, in Gaussians, with rev-vdW-DF2's vibrations. The atoms condense by their elements' measured enthalpies of sublimation (CRC Handbook, 2000), and a compound forms from its elements in rev-vdW-DF2. It has no spin–orbit coupling, whose lowering of a heavy atom would put deposition further downhill. No rate or simulation uses it. Against the tabulated enthalpies of 12 reductions of gaseous halides and oxides by H₂, the mean absolute error was 0.46 eV (20% of the mean size) in ωB97M-V, 0.55 (23%) in ωB97M(2) and 0.35 (15%) in CCSD(T). So ωB97M-V missed our pass mark (0.5 eV and 15%). On the 26 reactions by which the slabs' methods were checked, the mean absolute error was 0.72 eV (21% of the mean size) in ωB97M-V, 0.85 (25%) in ωB97M(2) and 0.32 (9.4%) in CCSD(T). On the 3 that burn ligands, the mean absolute error was 1.68 eV (2.7% of the mean size) in ωB97M-V, 1.68 (2.7%) in ωB97M(2) and 0.32 (2.1%) in CCSD(T) (on the 1 that gave a value). No scored case had Rh or Ir.", "enthalpy_at_25_°C_eV": {"CCSD(T)": -23.1, "ωB97M-V": -23.15, "ωB97M(2)": -22.36}}}, "doses": [{"dose": "Ru(CH2CHCHCH2)(CO)3", "sum": "Ru(CH2CHCHCH2)(CO)3(g) → Ru(s) + 4/3 CCHC* + 3 CO(g) + 7/3 H2(g)", "steps": [{"step": "Ru(CH2CHCHCH2)(CO)3(g) → Ru(CH2CHCHCH2)(CO)3*", "rev-vdW-DF2": [-4.23, 0.0, 3.7, 3.7, 3.6], "r²SCAN+rVV10": [-4.88, 0.0, 3.7, 3.7, 3.6], "optB88-vdW": [-4.0, 0.0, 3.7, 3.7, 3.6], "RPBE": [-1.61, 0.0, 3.7, 3.7, 3.6]}, {"step": "Ru(CH2CHCHCH2)(CO)3* → Ru(CH2CHCHCH)(CO)3* + H*", "rev-vdW-DF2": [-0.32, 0.29, 11.2, 11.6, 11.8], "r²SCAN+rVV10": [-0.36, 0.3, 11.1, 11.5, 11.8], "optB88-vdW": [-0.26, 0.34, 10.7, 11.1, 11.4], "RPBE": [-0.28, 0.33, 10.8, 11.3, 11.6], "bonds_at_the_saddle": "C–H 1.58 Å", "log10_prefactor": 14.1}, {"step": "Ru(CH2CHCHCH)(CO)3* → Ru(CO)3* + CH2CHCHCH*", "rev-vdW-DF2": [-0.12, 0.56, 7.6, 8.8, 9.6], "r²SCAN+rVV10": [-0.13, 0.67, 6.5, 7.8, 8.7], "optB88-vdW": [-0.06, 0.49, 8.3, 9.4, 10.1], "RPBE": [-0.17, 0.18, 11.7, 12.1, 12.4], "bonds_at_the_saddle": "Ru–C 2.83 Å", "log10_prefactor": 13.7}, {"step": "Ru(CO)3* → Ru(CO)2* + CO*", "note": "Its top isn't a converged saddle, but is held where a learned potential's was.", "rev-vdW-DF2": [-0.11, 0.21, 11.0, 11.3, 11.6], "r²SCAN+rVV10": [-0.18, 0.24, 10.7, 11.1, 11.4], "optB88-vdW": [-0.08, 0.23, 10.8, 11.2, 11.5], "RPBE": [-0.05, 0.26, 10.4, 10.9, 11.2], "log10_prefactor": 13.2}, {"step": "CH2CHCHCH* → CHCHCHCH* + H*", "rev-vdW-DF2": [-0.45, 0.32, 10.6, 10.9, 11.2], "r²SCAN+rVV10": [-0.52, 0.28, 11.0, 11.2, 11.4], "optB88-vdW": [-0.28, 0.48, 8.9, 9.5, 10.0], "RPBE": [-0.29, 0.47, 9.0, 9.6, 10.0], "bonds_at_the_saddle": "C–H 1.46 Å", "log10_prefactor": 13.7}, {"step": "Ru(CO)2* → Ru(CO)* + CO*", "rev-vdW-DF2": [0.18, 0.41, 9.1, 9.9, 10.5], "r²SCAN+rVV10": [0.25, 0.51, 8.0, 9.0, 9.7], "optB88-vdW": [0.07, 0.33, 10.0, 10.6, 11.1], "RPBE": [-0.23, 0.13, 12.1, 12.4, 12.6], "bonds_at_the_saddle": "Ru–O 3.27 Å", "log10_prefactor": 13.5}, {"step": "CHCHCHCH* → CHCHCHC* + H*", "rev-vdW-DF2": [-0.36, 0.24, 11.6, 11.9, 12.1], "r²SCAN+rVV10": [-0.41, 0.23, 11.7, 12.0, 12.2], "optB88-vdW": [-0.34, 0.26, 11.3, 11.7, 11.9], "RPBE": [-0.34, 0.25, 11.4, 11.8, 12.0], "bonds_at_the_saddle": "C–H 1.58 Å", "log10_prefactor": 14.0}, {"step": "CHCHCHC* → CHCHC* + CH*", "rev-vdW-DF2": [-0.01, 0.83, 4.5, 6.0, 7.0], "r²SCAN+rVV10": [-0.1, 0.87, 4.0, 5.6, 6.7], "optB88-vdW": [-0.03, 0.85, 4.3, 5.8, 6.9], "RPBE": [0.0, 0.84, 4.3, 5.9, 7.0], "bonds_at_the_saddle": "C–C 1.91 Å", "log10_prefactor": 13.3}, {"step": "CHCHC* → CCHC* + H*", "rev-vdW-DF2": [0.09, 0.65, 7.6, 8.6, 9.3], "r²SCAN+rVV10": [0.06, 0.66, 7.5, 8.5, 9.2], "optB88-vdW": [0.17, 0.73, 6.7, 7.9, 8.7], "RPBE": [0.14, 0.7, 7.0, 8.1, 8.9], "bonds_at_the_saddle": "C–H 1.67 Å", "log10_prefactor": 14.3}, {"step": "Ru(CO)* → Ru* + CO*", "rev-vdW-DF2": [-0.19, 0.27, 10.0, 10.5, 10.9], "r²SCAN+rVV10": [-0.21, 0.27, 9.9, 10.5, 10.8], "optB88-vdW": [-0.22, 0.26, 10.1, 10.5, 10.9], "RPBE": [-0.22, 0.31, 9.6, 10.2, 10.6], "bonds_at_the_saddle": "Ru–C 2.84 Å", "log10_prefactor": 12.9}, {"step": "CO* → CO(g)", "times": "3", "rev-vdW-DF2": [2.03, 2.03, -5.3, -1.7, 0.8], "r²SCAN+rVV10": [2.22, 2.22, -7.3, -3.4, -0.6], "optB88-vdW": [1.99, 1.99, -4.8, -1.3, 1.1], "RPBE": [1.65, 1.65, -1.2, 1.7, 3.7], "log10_prefactor": 16.2}, {"step": "CH* → C* + H*", "times": "1/3", "rev-vdW-DF2": [0.05, 0.84, 5.2, 6.6, 7.6], "r²SCAN+rVV10": [-0.04, 0.82, 5.4, 6.8, 7.8], "optB88-vdW": [0.11, 0.9, 4.6, 6.1, 7.2], "RPBE": [0.12, 0.9, 4.7, 6.2, 7.2], "bonds_at_the_saddle": "C–H 1.62 Å", "log10_prefactor": 14.1}, {"step": "2 CH* → C2H2*", "times": "1/3", "rev-vdW-DF2": [0.42, 1.22, -0.2, 2.1, 3.7], "r²SCAN+rVV10": [0.53, 1.34, -1.6, 1.0, 2.7], "optB88-vdW": [0.45, 1.23, -0.4, 2.0, 3.6], "RPBE": [0.38, 1.17, 0.3, 2.5, 4.1], "bonds_at_the_saddle": "C–C 2.09 Å", "log10_prefactor": 12.8}, {"step": "C2H2* → CHC* + H*", "times": "1/3", "rev-vdW-DF2": [-0.07, 0.68, 7.3, 8.3, 9.1], "r²SCAN+rVV10": [-0.15, 0.65, 7.6, 8.6, 9.4], "optB88-vdW": [-0.02, 0.73, 6.7, 7.9, 8.8], "RPBE": [-0.01, 0.74, 6.6, 7.8, 8.7], "bonds_at_the_saddle": "C–H 1.59 Å", "log10_prefactor": 14.3}, {"step": "CHC* + C* → CCHC*", "times": "1/3", "rev-vdW-DF2": [0.33, 1.23, 0.0, 2.3, 3.9], "r²SCAN+rVV10": [0.47, 1.34, -1.1, 1.4, 3.1], "optB88-vdW": [0.3, 1.25, -0.1, 2.2, 3.8], "RPBE": [0.27, 1.23, 0.1, 2.3, 3.9], "bonds_at_the_saddle": "C–C 1.90 Å", "log10_prefactor": 13.1}, {"step": "2 H* → H2*, with no saddle by assumption", "times": "7/3", "note": "Many starts of H2* fell apart as they relaxed on the learned potential PET-MAD, so the simulation lets it split and rejoin with no saddle, beside any path that has one. DFT didn't test that.", "reaction_energy_eV": {"rev-vdW-DF2": 0.71, "r²SCAN+rVV10": 0.77, "optB88-vdW": 0.67, "RPBE": 0.66}}, {"step": "H2* → H2(g)", "times": "7/3", "rev-vdW-DF2": [0.52, 0.52, 9.1, 9.9, 10.5], "r²SCAN+rVV10": [0.69, 0.69, 7.3, 8.5, 9.3], "optB88-vdW": [0.44, 0.44, 9.9, 10.6, 11.1], "RPBE": [0.28, 0.28, 11.6, 12.0, 12.3], "log10_prefactor": 14.5}, {"step": "Ru* → Ru(s)", "reaction_energy_eV": {"rev-vdW-DF2": -1.34, "r²SCAN+rVV10": -1.37, "optB88-vdW": -1.26, "RPBE": -1.24}}]}, {"dose": "O2", "sum": "4/3 CCHC* + 11/2 O2(g) → 4 CO2(g) + 2/3 H2(g) + 3 O*", "steps": [{"step": "CCHC* → CHC* + C*", "times": "4/3", "rev-vdW-DF2": [-0.33, 0.91, 4.3, 5.9, 7.1], "r²SCAN+rVV10": [-0.47, 0.86, 4.7, 6.3, 7.4], "optB88-vdW": [-0.3, 0.95, 3.9, 5.6, 6.8], "RPBE": [-0.27, 0.96, 3.7, 5.5, 6.7], "bonds_at_the_saddle": "C–C 1.90 Å", "log10_prefactor": 13.9}, {"step": "O2(g) → O2*", "times": "11/2", "rev-vdW-DF2": [-1.0, 0.0, 5.2, 5.1, 5.1], "r²SCAN+rVV10": [-0.82, 0.0, 5.2, 5.1, 5.1], "optB88-vdW": [-1.02, 0.0, 5.2, 5.1, 5.1], "RPBE": [-0.36, 0.0, 5.2, 5.0, 4.7]}, {"step": "O2* → 2 O*, with no saddle by assumption", "times": "11/2", "note": "Many starts of O2* fell apart as they relaxed on the learned potential PET-MAD, so the simulation lets it split and rejoin with no saddle, beside any path that has one. DFT didn't test that.", "reaction_energy_eV": {"rev-vdW-DF2": -5.12, "r²SCAN+rVV10": -5.59, "optB88-vdW": -5.11, "RPBE": -4.73}}, {"step": "CHC* + O* → CHCO*", "times": "4/3", "rev-vdW-DF2": [0.84, 2.14, -9.6, -5.6, -2.8], "r²SCAN+rVV10": [0.98, 2.37, -12.0, -7.6, -4.5], "optB88-vdW": [0.85, 2.1, -9.2, -5.3, -2.5], "RPBE": [0.65, 2.05, -8.7, -4.9, -2.2], "bonds_at_the_saddle": "C–O 1.81 Å", "log10_prefactor": 13.2}, {"step": "CHCO* → CO* + CH*", "times": "4/3", "rev-vdW-DF2": [-0.89, 0.36, 10.0, 10.6, 11.1], "r²SCAN+rVV10": [-0.95, 0.43, 9.3, 10.1, 10.6], "optB88-vdW": [-0.99, 0.34, 10.2, 10.8, 11.3], "RPBE": [-1.11, 0.26, 11.1, 11.5, 11.9], "bonds_at_the_saddle": "C–C 1.74 Å", "log10_prefactor": 13.8}, {"step": "CH* → C* + H*", "times": "4/3", "values": "as above"}, {"step": "C* + O* → CO*", "times": "8/3", "rev-vdW-DF2": [0.25, 2.28, -10.4, -6.1, -3.2], "r²SCAN+rVV10": [0.44, 2.51, -12.7, -8.1, -4.8], "optB88-vdW": [0.18, 2.3, -10.6, -6.3, -3.3], "RPBE": [-0.21, 2.21, -9.6, -5.5, -2.6], "bonds_at_the_saddle": "C–O 1.77 Å", "log10_prefactor": 13.9}, {"step": "CO* + O* → CO2*", "times": "4", "rev-vdW-DF2": [1.39, 1.67, -4.9, -1.8, 0.4], "r²SCAN+rVV10": [1.45, 1.85, -6.7, -3.3, -0.9], "optB88-vdW": [1.46, 1.68, -5.0, -1.9, 0.3], "RPBE": [1.5, 1.68, -4.9, -1.8, 0.3], "bonds_at_the_saddle": "O–C 1.69 Å", "log10_prefactor": 12.9}, {"step": "CO2* → CO2(g)", "times": "4", "rev-vdW-DF2": [0.5, 0.5, 10.9, 11.8, 12.4], "r²SCAN+rVV10": [0.74, 0.74, 8.3, 9.7, 10.6], "optB88-vdW": [0.45, 0.45, 11.4, 12.2, 12.8], "RPBE": [-0.37, 0.0, 13.0, 13.1, 13.1], "log10_prefactor": 16.2}, {"step": "2 H* → H2*, with no saddle by assumption", "times": "2/3", "values": "as above"}, {"step": "H2* → H2(g)", "times": "2/3", "values": "as above"}]}, {"dose": "H2", "sum": "3 H2(g) + 3 O* → 3 H2O(g)", "steps": [{"step": "H2(g) → H2*", "times": "3", "rev-vdW-DF2": [-0.52, 0.0, 5.8, 5.7, 5.7], "r²SCAN+rVV10": [-0.69, 0.0, 5.8, 5.7, 5.7], "optB88-vdW": [-0.44, 0.0, 5.8, 5.7, 5.7], "RPBE": [-0.28, 0.0, 5.8, 5.7, 5.7]}, {"step": "H2* → 2 H*, with no saddle by assumption", "times": "3", "note": "Many starts of H2* fell apart as they relaxed on the learned potential PET-MAD, so the simulation lets it split and rejoin with no saddle, beside any path that has one. DFT didn't test that.", "reaction_energy_eV": {"rev-vdW-DF2": -0.71, "r²SCAN+rVV10": -0.77, "optB88-vdW": -0.67, "RPBE": -0.66}}, {"step": "H* + O* → OH*", "times": "6", "rev-vdW-DF2": [0.73, 1.64, -3.7, -0.7, 1.5], "r²SCAN+rVV10": [0.81, 1.77, -5.1, -1.8, 0.5], "optB88-vdW": [0.7, 1.64, -3.7, -0.7, 1.5], "RPBE": [0.67, 1.62, -3.5, -0.5, 1.6], "bonds_at_the_saddle": "O–H 1.33 Å", "log10_prefactor": 13.8}, {"step": "2 OH* → H2O* + O*", "times": "3", "rev-vdW-DF2": [-0.2, 0.33, 9.9, 10.3, 10.6], "r²SCAN+rVV10": [-0.18, 0.43, 8.9, 9.5, 10.0], "optB88-vdW": [-0.21, 0.33, 9.9, 10.4, 10.7], "RPBE": [-0.39, 0.18, 11.5, 11.7, 11.8], "bonds_at_the_saddle": "O–H 1.30 Å, H–O 1.16 Å", "log10_prefactor": 13.3}, {"step": "H2O* → H2O(g)", "times": "3", "rev-vdW-DF2": [0.61, 0.61, 9.0, 9.9, 10.6], "r²SCAN+rVV10": [0.74, 0.74, 7.6, 8.8, 9.6], "optB88-vdW": [0.61, 0.61, 9.0, 10.0, 10.6], "RPBE": [0.17, 0.17, 13.0, 13.1, 13.1], "log10_prefactor": 15.3}]}]}, "competing_reactions": {"fastest_steps_of_each_reactant_and_ligand": {"Ru(CH2CHCHCH2)(CO)3*": [{"step": "Ru(CH2CHCHCH2)(CO)3* → Ru(CH2CHCHCH)(CO)3* + H*", "values": "as above"}, {"step": "Ru(CH2CHCHCH2)(CO)3* → Ru(CO)3* + CH2CHCHCH2*", "rev-vdW-DF2": [-0.12, 0.32, 9.9, 10.5, 10.9], "r²SCAN+rVV10": [-0.14, 0.38, 9.2, 10.0, 10.5], "optB88-vdW": [-0.05, 0.28, 10.3, 10.8, 11.2], "RPBE": [-0.18, 0.3, 10.1, 10.6, 11.0], "bonds_at_the_saddle": "Ru–C 2.33 Å", "log10_prefactor": 13.3}, {"step": "Ru(CH2CHCHCH2)(CO)3* → Ru(CH2CHCHCH2)(CO)2* + CO*", "rev-vdW-DF2": [0.14, 0.7, 6.7, 8.0, 8.9], "r²SCAN+rVV10": [0.19, 0.76, 6.1, 7.5, 8.5], "optB88-vdW": [0.03, 0.7, 6.7, 8.0, 8.9], "RPBE": [-0.37, 0.67, 7.0, 8.2, 9.1], "bonds_at_the_saddle": "Ru–C 2.83 Å", "log10_prefactor": 14.2}, {"step": "Ru(CH2CHCHCH2)(CO)3* → Ru(CH2CHCHCH2)(CO)3(g)", "rev-vdW-DF2": [4.23, 4.23, -26.1, -18.2, -12.6], "r²SCAN+rVV10": [4.88, 4.88, -33.1, -23.9, -17.5], "optB88-vdW": [4.0, 4.0, -23.8, -16.2, -10.9], "RPBE": [1.61, 1.61, 1.8, 4.8, 7.0], "log10_prefactor": 19.0}], "O2*": [{"step": "O2* → 2 O*", "note": "Its lowest proposed path had no saddle. Any further barrier is the height of a pose on that path over the lowest one.", "rev-vdW-DF2": [-5.12, 0.0, 13.0, 13.1, 13.1], "r²SCAN+rVV10": [-5.59, 0.0, 13.0, 13.1, 13.1], "optB88-vdW": [-5.11, 0.0, 13.0, 13.1, 13.1], "RPBE": [-4.73, 0.0, 13.0, 13.1, 13.1], "log10_prefactor": 13.1}, {"step": "O2* → O2(g)", "rev-vdW-DF2": [1.0, 1.0, 5.8, 7.5, 8.7], "r²SCAN+rVV10": [0.82, 0.82, 7.7, 9.1, 10.1], "optB88-vdW": [1.02, 1.02, 5.5, 7.3, 8.5], "RPBE": [0.36, 0.36, 12.6, 13.1, 13.1], "log10_prefactor": 16.3}], "H2*": [{"step": "H2* → 2 H*", "rev-vdW-DF2": [-0.71, 0.04, 13.0, 13.1, 13.1], "r²SCAN+rVV10": [-0.77, 0.02, 13.0, 13.1, 13.1], "optB88-vdW": [-0.67, 0.05, 13.0, 13.1, 13.1], "RPBE": [-0.66, 0.04, 13.0, 13.1, 13.1], "bonds_at_the_saddle": "H–H 1.18 Å", "log10_prefactor": 13.4}, {"step": "H2* → H2(g)", "values": "as above"}], "CH2CHCHCH2*": [{"step": "CH2CHCHCH2* → CH2CHCHCH* + H*", "rev-vdW-DF2": [-0.31, 0.34, 10.3, 10.8, 11.1], "r²SCAN+rVV10": [-0.34, 0.34, 10.3, 10.7, 11.1], "optB88-vdW": [-0.27, 0.37, 9.9, 10.5, 10.9], "RPBE": [-0.28, 0.36, 10.0, 10.6, 11.0], "bonds_at_the_saddle": "C–H 1.56 Å", "log10_prefactor": 13.7}, {"step": "CH2CHCHCH2* + O* → CH2CHCHCH* + OH*", "rev-vdW-DF2": [0.42, 1.46, -1.2, 1.4, 3.1], "r²SCAN+rVV10": [0.47, 1.56, -2.3, 0.5, 2.4], "optB88-vdW": [0.43, 1.49, -1.5, 1.1, 2.9], "RPBE": [0.39, 1.46, -1.2, 1.4, 3.2], "bonds_at_the_saddle": "C–H 1.49 Å, H–O 1.27 Å", "log10_prefactor": 14.2}, {"step": "CH2CHCHCH2* → CH2CHCHCH2(g)", "rev-vdW-DF2": [2.5, 2.5, -8.7, -4.0, -0.8], "r²SCAN+rVV10": [2.91, 2.91, -13.0, -7.6, -3.8], "optB88-vdW": [2.27, 2.27, -6.2, -2.0, 1.0], "RPBE": [1.01, 1.01, 7.2, 9.1, 10.4], "log10_prefactor": 18.0}], "CO*": [{"step": "CO* → CO(g)", "values": "as above"}, {"step": "CO* → C* + O*", "rev-vdW-DF2": [-0.25, 2.03, -8.7, -5.1, -2.5], "r²SCAN+rVV10": [-0.44, 2.07, -9.1, -5.4, -2.8], "optB88-vdW": [-0.18, 2.13, -9.8, -5.9, -3.2], "RPBE": [0.21, 2.42, -12.9, -8.5, -5.4], "bonds_at_the_saddle": "C–O 1.77 Å", "log10_prefactor": 12.8}]}, "the_precursor_alone": {"about": "One dose and purge of the precursor on the clean face at 400 °C, in rev-vdW-DF2's simulation.", "gases_given_off_less_taken_up_per_nm2": {"CO(g)": 12, "H2(g)": 9.3, "Ru(CH2CHCHCH2)(CO)3(g)": -4.0, "CH2CHCHCH2(g)": 0.0082}, "left_on_each_nm2": {"CCHC*": 5.3}, "one_of_its_routes": "Ru(CH2CHCHCH2)(CO)3(g) → Ru(s) + 4/3 CCHC* + 3 CO(g) + 7/3 H2(g)", "steps": [{"step": "Ru(CH2CHCHCH2)(CO)3(g) → Ru(CH2CHCHCH2)(CO)3*", "values": "as above"}, {"step": "Ru(CH2CHCHCH2)(CO)3* → Ru(CH2CHCHCH)(CO)3* + H*", "values": "as above"}, {"step": "Ru(CH2CHCHCH)(CO)3* → Ru(CO)3* + CH2CHCHCH*", "values": "as above"}, {"step": "Ru(CO)3* → Ru(CO)2* + CO*", "values": "as above"}, {"step": "CH2CHCHCH* → CHCHCHCH* + H*", "values": "as above"}, {"step": "Ru(CO)2* → Ru(CO)* + CO*", "values": "as above"}, {"step": "CHCHCHCH* → CHCHCHC* + H*", "values": "as above"}, {"step": "CHCHCHC* → CHCHC* + CH*", "values": "as above"}, {"step": "CHCHC* → CCHC* + H*", "values": "as above"}, {"step": "Ru(CO)* → Ru* + CO*", "values": "as above"}, {"step": "CO* → CO(g)", "times": "3", "values": "as above"}, {"step": "CH* → C* + H*", "times": "1/3", "values": "as above"}, {"step": "2 CH* → C2H2*", "times": "1/3", "values": "as above"}, {"step": "C2H2* → CHC* + H*", "times": "1/3", "values": "as above"}, {"step": "CHC* + C* → CCHC*", "times": "1/3", "values": "as above"}, {"step": "2 H* → H2*, with no saddle by assumption", "times": "7/3", "values": "as above"}, {"step": "H2* → H2(g)", "times": "7/3", "values": "as above"}, {"step": "Ru* → Ru(s)", "values": "as above"}]}, "by_thermodynamics": {"about": "Each reactant's most favourable overall reaction by itself or with the film, whatever its rate, among the calculated solids and this network's gases, by rev-vdW-DF2's free energy at 300 °C.", "Ru(CH2CHCHCH2)(CO)3": {"reaction": "Ru(CH2CHCHCH2)(CO)3(g) → Ru(s) + 4 C(s) + 3/2 CO2(g) + 3/2 CH4(g)", "electronic energy, and free energy at 200, 300 and 400 °C with each gas at 1 bar, in eV": {"rev-vdW-DF2": [-3.34, -4.27, -4.46, -4.63], "r²SCAN+rVV10": [-3.41, -4.34, -4.52, -4.7], "optB88-vdW": [-3.26, -4.19, -4.38, -4.55], "RPBE": [-2.63, -3.57, -3.75, -3.92]}, "agreement": "The functionals agree on the sign at 300 °C, where they differ by up to 0.77 eV, or 18% of its mean size."}, "O2": {"reaction": "Ru(s) + O2(g) → RuO2(s)", "electronic energy, and free energy at 200, 300 and 400 °C with each gas at 1 bar, in eV": {"rev-vdW-DF2": [-3.52, -2.56, -2.37, -2.18], "r²SCAN+rVV10": [-3.73, -2.77, -2.58, -2.4], "optB88-vdW": [-3.79, -2.83, -2.64, -2.45], "RPBE": [-2.5, -1.54, -1.35, -1.16]}, "agreement": "The functionals agree on the sign at 300 °C, where they differ by up to 1.29 eV, or 58% of its mean size."}, "H2": "none"}, "decomposition_in_the_gas": {"method": "Single points in Gaussian bases in our DFT code, on PBE0-D3(BJ) structures, for the single steps that a search with the learned potential OrbMol-v2 found likeliest. Saddles have transition-state theory's rates, and bonds that break without one a ceiling, from rejoining at every collision. The rates are for 10 Pa of the vapour in 100 Pa of N2, and are forward ones alone, so less is lost where the products rejoin. Surfaces, chains and routes of several steps aren't counted, and can be far faster. Against 5 measured rates of silanes' and aluminium alkyls' eliminations at high pressure, the rates were off by a mean factor of 18.1 in ωB97M-V, 19.8 in PBE0-D3(BJ) and 86.0 in r²SCAN-D4. As free-energy barriers, in ωB97M-V, 8 differences between them of over 0.2 eV (0.68 on average) were 29% off, and 100% had the right sign. So ωB97M-V missed our pass mark (tenfold, with differences under 50% off and 85% right in sign). No transition metal's rate was checked, nor the slowing at low pressure. These rates aren't in the simulation.", "Ru(CH2CHCHCH2)(CO)3": {"fastest_at_400_°C": "Ru(CH2CHCHCH2)(CO)3 → Ru(CH2CHCHCH2)(CO)2 + CO", "log10 of a ceiling on the calculated channels' forward rate per second at 200, 300 and 400 °C": {"ωB97M-V": [0.9, 3.8, 5.4], "PBE0-D3(BJ)": [-1.2, 2.2, 4.4], "r²SCAN-D4": [-1.7, 1.8, 4.2], "ωB97M(2)": [-0.8, 2.5, 4.7], "CCSD(T)": [0.4, 3.5, 5.2]}}, "O2": {"fastest_at_400_°C": "O2 → 2 O", "log10 of a ceiling on the calculated channels' forward rate per second at 200, 300 and 400 °C": {"ωB97M-V": [-48.3, -38.7, -32.0], "PBE0-D3(BJ)": [-49.1, -39.4, -32.5], "r²SCAN-D4": [-51.4, -41.2, -34.1], "ωB97M(2)": [-47.9, -38.4, -31.7], "CCSD(T)": [-45.8, -36.6, -30.2]}}, "H2": {"fastest_at_400_°C": "H2 → 2 H", "log10 of a ceiling on the calculated channels' forward rate per second at 200, 300 and 400 °C": {"ωB97M-V": [-39.8, -31.6, -25.8], "PBE0-D3(BJ)": [-38.0, -30.1, -24.5], "r²SCAN-D4": [-39.4, -31.3, -25.6], "ωB97M(2)": [-39.8, -31.6, -25.8], "CCSD(T)": [-40.2, -31.9, -26.1]}}}}, "simulated_growth": {"about": "Simulated every 25 °C. Growth is the metal's atoms a nm² in the last cycle, and counts from 0.15. It's unlimited, as in chemical vapour deposition, if it's over 30 or if a dose of the precursor by itself still deposits over a quarter as much after 200 to 1,900 s of it, on the shared steps, which lack any traps or routes that this cycle's add. That deposit may then still be changing, by tenfold or more. What one reactant deposits otherwise is named at about that share, and etching is a net loss of the metal. Such rates assume an endless supply of gas. Self-limited growth needn't be saturated, since the cycle may clear the residues that stop a reactant by itself. A window is where growth is self-limited, the metal's share of the deposit is within 9 at.% of the film's, the precursor doesn't go on depositing with its residues, and no foreign solid is named. One is named only if it's favoured at the end of every dose (in unlimited growth, of the precursor's), among the elements and the incomplete set of compounds, nearly all binary, that were calculated. The face also has to hold over one atom a nm² of each of its foreign elements, even if only in whole ligands, so a solid may be favoured within a window too. Of several, the one that gains most for each of its atoms is named, though another may be more stable. Where the cycles swing, and no solid passes that test in all of them, one that passes it in over half of them is named. All four functionals put every checked deposition from a halide, a carbonyl or RuO4 too far uphill, by about half of its enthalpy's mean size, so a lack of growth, or etching, may be false even where they agree.", "doubt": "As the precursor lands, a ligand already lets go of much of its hold on the metal, so its binding includes that, and its first barriers aren't those of the whole molecule. Whether a search finds such a form is partly chance, and can make similar precursors' binding differ by over 2 eV. The precursor's carbon has no sink in the model's main runs, so any that stays shuts the face, and limits the growth by assumption. A lack of deposition by the precursor alone, or a window's upper end, is therefore no sign that it's stable. In the other limit, if its carbon can also become graphite with no barrier, which may be too easy, the precursor alone first goes on depositing at 250 °C in rev-vdW-DF2. Only bare C atoms and chains become graphite, so any other fragments can jam the face, and delay that by over 100 K. RuO2 leaves as fast as its vapour pressure in the model allows at 500 °C in RPBE. That rate is an upper bound, and the pressure can be several powers of ten off, so any etching, onset or end of growth there is unsure. Whether rev-vdW-DF2 has a window rests on which adsorbates are assumed to crowd each other.", "rev-vdW-DF2": {"outcomes": {"50 to 75 °C": "no growth of Ru, with solid RuO2 favoured", "100 to 650 °C": "self-limited growth"}, "°C": [100, 150, 200, 250, 300, 350, 400], "Ru in a cycle": [1.5, 3.4, 3.8, 4.0, 4.0, 4.0, 4.0], "Ru from the precursor alone, with no sink for its carbon": [0, 0, 0, 0, 0, 0, 0], "Ru from the precursor alone, if its residues can form solids, and its carbon graphite, with no barrier": [0.025, 0, 0, 5.3, 5.7, 14, 120], "still_changing_in_the_last_cycle": "75 °C", "earlier_cycles_that_did_grow_where_the_last_doesn't,_if_ten_or_more": {"75 °C": 83}, "C left in broken ligands by its first dose": [8.1, 15, 16, 16, 16, 16, 16], "at_75_°C_where_the_cycles_give_no_growth": {"left_on_each_nm2": {"O*": 16, "H*": 5.3, "RuO(CH2CHCHCH2)*": 2.4}, "most_limiting_step": "The face is still slowly filling with C and O, of which the doses remove less than they bring."}}, "r²SCAN+rVV10": {"outcomes": {"50 to 75 °C": "no growth of Ru, with solid RuO2 favoured", "100 to 125 °C": "self-limited growth, with solid RuO2 favoured", "150 to 650 °C": "self-limited growth"}, "°C": [100, 150, 200, 250, 300, 350, 400], "Ru in a cycle": [1.4, 2.7, 3.7, 4.0, 4.0, 4.0, 4.0], "Ru from the precursor alone, with no sink for its carbon": [0.024, 0, 0, 0, 0, 0, 0], "Ru from the precursor alone, if its residues can form solids, and its carbon graphite, with no barrier": [0.024, 0, 0, 5.3, 5.4, 7.7, 42], "C left in broken ligands by its first dose": [7.7, 11, 16, 16, 16, 16, 16], "at_75_°C_where_the_cycles_give_no_growth": {"left_on_each_nm2": {"O*": 16, "H*": 13, "CHCHC*": 3.9, "CCHC*": 0.47}, "most_limiting_step": "The face is still slowly filling with O, of which the doses remove less than they bring."}}, "optB88-vdW": {"outcomes": {"50 to 125 °C": "no growth of Ru, with solid RuO2 favoured", "150 to 200 °C": "no growth of Ru, with solid C favoured", "225 to 600 °C": "self-limited growth", "625 °C": "self-limited growth; the precursor by itself deposits more if its residues can form RuC (which is unstable to its elements at 300 °C, and so stands for an impure film)", "650 °C": "unlimited growth, with solid C favoured; the precursor by itself deposits more if its residues can form RuC (which is unstable to its elements at 300 °C, and so stands for an impure film)"}, "°C": [100, 150, 200, 250, 300, 350, 400], "Ru in a cycle": [0, 0, 0, 3.9, 4.0, 4.0, 4.0], "Ru from the precursor alone, with no sink for its carbon": [0, 0, 0, 0, 0, 0, 0], "Ru from the precursor alone, if its residues can form solids, and its carbon graphite, with no barrier": [0, 0.007, 0, 5.1, 5.5, 10, 80], "earlier_cycles_that_did_grow_where_the_last_doesn't,_if_ten_or_more": {"100 °C": 10}, "C left in broken ligands by its first dose": [8.6, 15, 15, 16, 16, 16, 16], "at_200_°C_where_the_cycles_give_no_growth": {"left_on_each_nm2": {"O*": 6.7, "CCHC*": 5.3}, "most_limiting_step": "CCHC* → CHC* + C*, in the dose and purge of O2. Its barrier on the bare face is 0.95 eV. Made ten times faster both ways, it raises the growth a few cycles later from 0.00073 to 3.1, the most of 29 tried that pile up no residue. Over the last 20 of 200 more cycles the mean growth is 3.1 with that haste, and 0.00073 without."}}, "RPBE": {"outcomes": {"50 to 100 °C": "no growth of Ru, with solid RuO2 favoured", "125 to 175 °C": "self-limited growth, with solid C favoured", "200 to 450 °C": "self-limited growth", "475 to 650 °C": "etching"}, "°C": [100, 150, 200, 250, 300, 350, 400], "Ru in a cycle": [0, 1.1, 2.6, 3.8, 4.5, 4.4, 3.3], "Ru from the precursor alone, with no sink for its carbon": [0, 0, 0.007, 0, 0, 0, 0], "Ru from the precursor alone, if its residues can form solids, and its carbon graphite, with no barrier": [0, 0, 1.3, 5.3, 68, 990, 8400], "C left in broken ligands by its first dose": [12, 12, 12, 13, 16, 16, 15], "at_100_°C_where_the_cycles_give_no_growth": {"left_on_each_nm2": {"O*": 16, "CCHC*": 5.1, "CH3CO*": 0.16}, "most_limiting_step": "C* + O* → CO*, in the dose and purge of O2. Its barrier on the bare face is 2.21 eV. Made ten times faster both ways, it raises the growth a few cycles later from 0.0027 to 0.17, the most of 25 tried that pile up no residue. Over the last 20 of 200 more cycles the mean growth is 0.21 with that haste, and 0.0027 without."}}, "rev-vdW-DF2, if every adsorbate crowds every other": {"50 to 125 °C": "no growth of Ru, with solid RuO2 favoured", "150 to 325 °C": "no growth of Ru, with solid C favoured", "350 to 400 °C": "self-limited growth, with solid C favoured", "425 to 650 °C": "self-limited growth"}}, "one_simulated_cycle": {"about": "Cycle 3 of rev-vdW-DF2's simulation at 250 °C, on each nm². Only the largest amounts are given.", "doses": [{"dose": "Ru(CH2CHCHCH2)(CO)3", "gases_given_off_less_taken_up": {"CO(g)": 12, "H2(g)": 9.2, "Ru(CH2CHCHCH2)(CO)3(g)": -4.0}, "left_after_its_purge": {"CCHC*": 5.2, "O*": 3.9, "CH*": 0.075}}, {"dose": "O2", "gases_given_off_less_taken_up": {"O2(g)": -22, "CO2(g)": 16, "H2(g)": 2.6, "H2O(g)": 0.098}, "left_after_its_purge": {"O*": 16}}, {"dose": "H2", "gases_given_off_less_taken_up": {"H2(g)": -12, "H2O(g)": 12}, "left_after_its_purge": {"O*": 3.9}}]}, "simulated_window_up_to_400_°C": {"rev-vdW-DF2": "100 to 400 °C", "r²SCAN+rVV10": "150 to 400 °C", "optB88-vdW": "225 to 400 °C", "RPBE": "200 to 400 °C", "agreement": "All have one, and share 225 to 400 °C.", "rev-vdW-DF2, if every adsorbate crowds every other": "none", "what the precursor's own deposition leaves of each window if its carbon can also become graphite with no barrier": {"rev-vdW-DF2": "100 to 225 °C", "r²SCAN+rVV10": "150 to 225 °C", "optB88-vdW": "225 °C", "RPBE": "none"}, "caveat": "Within rev-vdW-DF2's window, a long dose of the precursor by itself favours solid C. It might go on decomposing on that solid, which the model can't show, so a real window may end far lower.", "solids_within_a_cycle": "At 250 °C rev-vdW-DF2 favours solid C after Ru(CH2CHCHCH2)(CO)3, by 0.99 eV an atom; and RuO2 after O2, by 0.72 eV an atom. The model keeps such atoms on top, for another dose to remove, so a real film may be less pure, or that solid.", "self-limited growth, without the window's other conditions": {"rev-vdW-DF2": "100 to 400 °C", "r²SCAN+rVV10": "100 to 400 °C", "optB88-vdW": "225 to 400 °C", "RPBE": "125 to 400 °C"}}}